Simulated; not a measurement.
{"formula": "Ag4TiSe4", "space_group": "I-42m", "property": "Raman spectrum", "method": {"name": "harmonic modes at Γ, from force constants by displacements in r²SCAN+rVV10, and Born charges and Raman tensors by perturbation theory in r²SCAN, with Placzek's formula for a powder's areas at 532 nm and 300 K, off resonance", "program": "Our DFT code, with our own scripts for the modes, their symmetries and their areas", "known_error": "In our tests on 40 insulators, half of 110 measured Raman lines were met within 1.4%, and nine in ten within 7%; the line of largest area was the one that is measured strongest in 8 of 10 crystals (whose spectra we took from memory), and no efficiency was set against a measured one."}, "notes": ["Strongest means of largest area. Widths aren't calculated, and a narrow line may stand taller.", "A mode whose frequency is imaginary or zero has no Raman strength.", "Only a few kinds of bond are examined in naming a mode's motion, so it may also stretch others.", "A negative frequency is an imaginary one.", "Stability away from Γ wasn't calculated.", "The remaining notes are on the crystal's structure and ground state.", "r²SCAN+rVV10 puts Cu's and Ag's filled d levels too high, so such a compound's gap is typically 0.6 to 1.1 eV too narrow, and can close."], "caution": "Some of these results are doubtful; see the notes after them.", "values": {"lines_allowed_by_symmetry": 15, "strongest_line_cm-1": 229, "strongest_line_percent_of_area": 49, "strongest_line_efficiency_1e-9_per_cm_per_sr": 6200, "total_efficiency_1e-9_per_cm_per_sr": 13000, "lines": [{"frequency_cm-1": -17, "symmetry": "E", "area_percent_of_strongest": null, "kinetic_energy_and_motion": "Ag 72%, Se 28%"}, {"frequency_cm-1": 48, "symmetry": "A1", "area_percent_of_strongest": null, "kinetic_energy_and_motion": "Ag 86%"}, {"frequency_cm-1": 73, "symmetry": "E", "area_percent_of_strongest": 10, "kinetic_energy_and_motion": "Ag 81%, Se 18%"}, {"frequency_cm-1": 88, "symmetry": "B2", "area_percent_of_strongest": "<1", "kinetic_energy_and_motion": "Ag 99%"}, {"frequency_cm-1": 96, "symmetry": "E", "area_percent_of_strongest": 2, "kinetic_energy_and_motion": "Ag 92%"}, {"frequency_cm-1": 114, "symmetry": "B2", "area_percent_of_strongest": 21, "kinetic_energy_and_motion": "Se 43%, Ag 39%, Ti 18%"}, {"frequency_cm-1": 137, "symmetry": "E", "area_percent_of_strongest": 35, "kinetic_energy_and_motion": "Ag 46%, Se 41%"}, {"frequency_cm-1": 154, "symmetry": "E", "area_percent_of_strongest": 3, "kinetic_energy_and_motion": "Se 70%, Ag 29%"}, {"frequency_cm-1": 158, "symmetry": "B1", "area_percent_of_strongest": 17, "kinetic_energy_and_motion": "Se 100%"}, {"frequency_cm-1": 167, "symmetry": "A1", "area_percent_of_strongest": 12, "kinetic_energy_and_motion": "Se 87%"}, {"frequency_cm-1": 168, "symmetry": "B2", "area_percent_of_strongest": 1, "kinetic_energy_and_motion": "Se 88%"}, {"frequency_cm-1": 177, "symmetry": "E", "area_percent_of_strongest": 4, "kinetic_energy_and_motion": "Se 71%, Ag 24%"}, {"frequency_cm-1": 229, "symmetry": "A1", "area_percent_of_strongest": 100, "kinetic_energy_and_motion": "Se 98%"}, {"frequency_cm-1": 300, "symmetry": "B2", "area_percent_of_strongest": "<1", "kinetic_energy_and_motion": "Ti 70%, Se 29%; stretches Ti–Se"}, {"frequency_cm-1": 304, "symmetry": "E", "area_percent_of_strongest": "<1", "kinetic_energy_and_motion": "Ti 71%, Se 28%; stretches Ti–Se"}], "optical_modes_by_where_symmetry_allows_them": {"Raman": "3A1 + B1", "Raman and infrared": "4B2 + 7E", "neither Raman nor infrared": "2A2"}, "mean_electronic_permittivity": 7.85}, "structure": {"cell": {"a": 6.206, "c": 11.346}, "sites": [["Ag", "4c", 0, 0.5, 0], ["Ag", "4e", 0, 0, 0.2792], ["Ti", "2a", 0, 0, 0], ["Se", "8i", 0.226, 0.226, 0.1256]], "relaxed_in": "r²SCAN+rVV10", "starting_structure": "a calculated one, made by putting other elements into a structure from the Materials Project or the Crystallography Open Database and relaxing it with the learned potential PET-OMat"}, "ground_state": {"method": "r²SCAN+rVV10", "program": "our DFT code", "energy_above_hull_meV_per_atom": 61, "magnetic_order": "none"}, "repeats": [{"of": "the Raman spectrum", "report": ["Where the record gives no value, any figure that this repeat has for it isn't a value either.", "The force constants were calculated again, by displacements in VASP with r²SCAN+rVV10, on the first calculation's structure, with no atom relaxed again. The highest mode lies at 304 cm⁻¹. The lowest lies at 17i, which is within the noise that a first run is allowed too. The line at 229 cm⁻¹ moves to 229. The strengths weren't repeated, so the choice of the strongest line is the first calculation's. They would be compared in PBEsol, whose gap here is under the 1 eV that VASP's permittivity needs to settle.", "A value that rests on strengths which weren't repeated (here the scattering efficiency of the strongest Raman line above 50 cm⁻¹; the scattering efficiency of all the Raman lines above 50 cm⁻¹, longitudinal ones aside; the share of the strongest Raman line in the spectrum's area) isn't checked by this."], "run_times": {"this_calculation": ["Our DFT code, PBEsol DFPT Raman tensors and χ⁽²⁾ with their ground state (9 atoms, 4×4×4 k-mesh, 6×6×6 k-mesh for the density and further k-points of its own for the field's response): 92 s on 16 vCPUs (AMD EPYC)."]}}], "notes_on_the_results": {"notes": ["Its lines under 50 cm⁻¹ aren't counted among the strongest, in the shares or in the efficiencies. They lie close to the laser's own line, and their areas go nearly as the inverse square of an unsure frequency. As calculated, and in percent of the strongest line above 50 cm⁻¹, the area is 4 at 48 cm⁻¹.", "In the vibration at 229 cm⁻¹, with the largest move of an atom taken as 0.1 Å, the first-order changes of length include +0.10 Å for Ti–Se (2.44 Å long) and −0.11 to +0.04 Å for Ag–Se (2.62 to 2.64 Å long).", "For the three strongest lines above 50 cm⁻¹, the sites with at least 15% of the kinetic energy are: Se (98%) in the A1 line at 229 cm⁻¹; Se (41%), Ag2 (25%) and Ag1 (22%) in the E line at 137 cm⁻¹; Se (43%), Ag1 (22%), Ti (18%) and Ag2 (17%) in the B2 line at 114 cm⁻¹. An element's sites are numbered in the structure's order.", "With a least direct gap of only 1.64 eV in r²SCAN+rVV10, the Raman strengths are rough, and in our test a gap of 1.2 eV gave ZnO the wrong strongest line. They grow fast as a gap narrows, so any error in the gap shows in them, and a laser of 2.33 eV that is near the real gap, or above it, gives other strengths, by resonance.", "The lowest frequency is too near zero to tell whether the crystal would distort, since for such a vibration a real one under 20 cm⁻¹ can't be told from an imaginary one.", "Polar modes are given at their transverse frequencies, with only the Raman area that is scattered within about 15 cm⁻¹ of those. Their longitudinal and oblique waves scatter at other frequencies, up to 315 cm⁻¹, and are left out of the lines, the total and the shares."]}, "run_times": {"this_property": ["Our DFT code, r²SCAN+rVV10 finite-difference Γ-point phonons with their ground state (9 atoms, 75 k-points): 76 s on 16 vCPUs (Intel Xeon).", "Our DFT code, r²SCAN DFPT permittivity and Born charges with their ground state (9 atoms, 75 k-points, further k-points of its own for the field's response): 17 s on 16 vCPUs (AMD EPYC).", "Our DFT code, r²SCAN DFPT Raman tensors and χ⁽²⁾ with their ground state (9 atoms, 4×4×4 k-mesh, 6×6×6 k-mesh for the density and further k-points of its own for the field's response): 2.2 min on 16 vCPUs (AMD EPYC).", "Together these used 61 vCPU-minutes."]}}